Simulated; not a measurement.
{"formula": "Ba2Ca2Bi2S", "space_group": "I4/mmm", "property": "effective masses", "method": {"name": "HSE06 with spin–orbit coupling and without phonons, as the bare bands' conductivity masses, averaged over each edge's carriers at 300 K", "program": "dft"}, "notes": ["Coordinates of k are in the reciprocal axes of the conventional cell.", "The remaining notes are on the crystal's structure and ground state.", "The ground state's two gaps alone don't show whether spin–orbit coupling has inverted the bands.", "Without spin–orbit coupling, the gap in r²SCAN+rVV10 of a compound of Pb, Bi or Po can be far wider than the real one, as it is in PbTe and Bi₂Te₃.", "With spin–orbit coupling a gap in r²SCAN+rVV10 is usually too narrow, unless the bands are inverted, so it needn't be nearer the real one than the gap without."], "caution": "Some of these results are doubtful; see the notes after them.", "structure": {"cell": {"a": 5.262, "c": 18.176}, "sites": [["Ba", "4e", 0, 0, 0.173], ["Ca", "4c", 0, 0.5, 0], ["Bi", "4e", 0, 0, 0.373], ["S", "2a", 0, 0, 0]], "relaxed_in": "r²SCAN+rVV10", "starting_structure": "a calculated one from the Alexandria database"}, "values": {"electron_mass_mₑ": 0.21, "electron_mass_in_the_lightest_direction_mₑ": 0.15, "electron_mass_in_the_heaviest_direction_mₑ": 1.2, "electron_density_of_states_mass_mₑ": 0.27, "effective_density_of_conduction_states_at_300_K_per_cm3": 3.5e+18, "hole_mass_mₑ": 0.17, "hole_mass_in_the_lightest_direction_mₑ": 0.12, "hole_mass_in_the_heaviest_direction_mₑ": 3.4, "hole_density_of_states_mass_mₑ": 0.32, "effective_density_of_valence_states_at_300_K_per_cm3": 4.5e+18}, "ground_state": {"method": "r²SCAN+rVV10", "program": "dft", "energy_above_hull_meV_per_atom": 0, "magnetic_order": "none"}, "notes_on_the_results": {"notes": ["Electrons at 300 K, from the DFT code's levels in HSE06, with spin–orbit coupling. The sums are on a k-mesh of 18,432 points, which is filled where there are carriers. HSE06's levels were found at 16 distinct points, and give a gap of 0.43 eV. The electrons lie in one valley at the zone-boundary point k = (0, 0, 1).", "Over all their valleys, the conductivity mass is 0.15 mₑ in the ab plane and 1.22 along c, with a harmonic mean of 0.21. The density-of-states mass is 0.27 mₑ, and so the complexity factor is 1.4, which is that mass over the conductivity mass's harmonic mean in all three directions, both unrounded, to the power 3/2. Among the calculated states within 0.1 eV of the edge, the next band lies at least 0.87 eV higher at the same wavevector.", "The least direct gap is only 0.43 eV. Light masses often go nearly as that gap, and then share HSE06's error in it. Their mean at 300 K can be well above the mass at the edge itself.", "Holes at 300 K, from the DFT code's levels in HSE06, with spin–orbit coupling. The sums are on a k-mesh of 34,992 points, which is filled where there are carriers. HSE06's levels were found at 35 distinct points, and give a gap of 0.43 eV. The holes lie in one valley at the zone-boundary point k = (0, 0, 1).", "Over all their valleys, the conductivity mass is 0.12 mₑ in the ab plane and 3.37 along c, with a harmonic mean of 0.17. The density-of-states mass is 0.32 mₑ, and so the complexity factor is 2.5, which is that mass over the conductivity mass's harmonic mean in all three directions, both unrounded, to the power 3/2. Among the calculated states within 0.1 eV of the edge, the next band lies at least 0.06 eV lower at the same wavevector.", "The sums are corrected by the error that their k-mesh leaves in r²SCAN, which changes the mean mass by 3%."], "on_the_method": {"known_error": "We have no test on so narrow a gap, and in our tests on 15 crystals without moments and with gaps over 1 eV, HSE06's electron masses were typically 10% from the measured ones, while holes' are less sure."}}, "run_times": {"this_property": ["HSE06 single point with band energies (7 atoms, 75 k-points, bands at 2 k-points): 44 s on 16 vCPUs (AMD EPYC).", "r²SCAN single point with band energies, 2 runs (7 atoms, 32 k-points, bands at 21 k-points): 6 s each on 4 vCPUs (AMD EPYC).", "r²SCAN+SOC single point with band energies, 9 runs (7 atoms, 32 k-points): from 12 s (bands at 21 k-points) to 44 s (bands at 49 k-points) on 16 vCPUs, summing to 3.2 min.", "r²SCAN+SOC single point with band energies, 10 runs (7 atoms, 32 k-points): from 14 s (bands at 1 k-point) to 36 s (bands at 13 k-points) on 4 vCPUs (AMD EPYC), summing to 4.2 min.", "HSE06+SOC single point with band energies, 8 runs (7 atoms, 32 k-points): from 2.0 min (bands at 2 k-points) to 12 min (bands at 13 k-points) on 16 vCPUs (AMD EPYC), summing to 39 min.", "Together these used 12 vCPU-hours."]}}